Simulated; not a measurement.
{"formula": "C10H14N2O4Se", "space_group": "P2_1", "property": "Bader charges", "method": {"name": "r²SCAN+rVV10, with Bader's analysis of the density", "program": "our DFT code", "known_error": "In our tests on over 100 crystals, our DFT code's and VASP's mean charges of an element differed by 0.01 e in the median, and by about 0.3 e at most, in perchlorates, where our DFT code's match a calculation with all the electrons."}, "notes": ["Sites are numbered by element in the order of the structure's list, and are given only where an element's atoms differ by 0.05 e or more.", "A Bader charge is not an oxidation state: in a salt it's usually smaller, and in an alloy it also counts how the atoms share the space.", "Our own script averages the atoms' charges, and gives any maximum of the density on a bond between two like atoms of a non-metal or metalloid to those atoms.", "The remaining notes are on the crystal's structure and ground state.", "In a crystal of molecules, the gap in r²SCAN+rVV10 was typically 35 to 45% narrower than by G₀W₀ in our tests."], "structure": {"cell": {"a": 9.231, "b": 5.055, "c": 11.83, "beta": 90.4}, "sites": [["C", "2a", 0.0093, 0, 0.2292], ["C", "2a", 0.0873, 0.7765, 0.3982], ["C", "2a", 0.1255, 0.1642, 0.2274], ["C", "2a", 0.1542, 0.3569, 0.1344], ["C", "2a", 0.1472, 0.162, 0.6814], ["C", "2a", 0.2283, 0.1454, 0.3193], ["C", "2a", 0.27, 0.3244, 0.6314], ["C", "2a", 0.4101, 0.1785, 0.6526], ["C", "2a", 0.4227, 0.1223, 0.7796], ["C", "2a", 0.486, 0.3547, 0.8431], ["H", "2a", 0.0634, 0.3646, 0.0749], ["H", "2a", 0.0741, 0.5051, 0.8358], ["H", "2a", 0.1216, -0.0115, 0.6307], ["H", "2a", 0.1739, 0.5554, 0.1676], ["H", "2a", 0.2507, 0.3011, 0.0867], ["H", "2a", 0.2512, 0.3585, 0.5416], ["H", "2a", 0.2767, 0.9259, 0.4614], ["H", "2a", 0.2738, 0.5189, 0.6719], ["H", "2a", 0.4036, 0.8884, 0.1878], ["H", "2a", 0.4217, 0.5335, 0.8275], ["H", "2a", 0.4898, 0.9478, 0.7939], ["H", "2a", 0.4991, 0.8514, 0.6003], ["H", "2a", 0.5026, 0.3007, 0.627], ["H", "2a", 0.4975, 0.4708, 0.9989], ["O", "2a", 0.0724, 0.6115, 0.4719], ["O", "2a", 0.3341, 0.2938, 0.3308], ["O", "2a", 0.4066, 0.9416, 0.5873], ["O", "2a", 0.49, 0.299, 0.9607], ["N", "2a", 0.012, 0.312, 0.6896], ["N", "2a", 0.2049, 0.9434, 0.3951], ["Se", "2a", 0.2242, 0.0354, 0.8298]], "relaxed_in": "r²SCAN+rVV10", "starting_structure": "a measured one from the Crystallography Open Database"}, "values": {"mean_charges_e": {"C": 0.5, "H": 0.17, "O": -1.22, "N": -1.31, "Se": 0.1}, "charges_of_unlike_sites_e": {"C1": 0.39, "C2": 1.99, "C3": 0.05, "C4": 0.0, "C5": 0.21, "C6": 1.42, "C7": 0.01, "C8": 0.54, "C9": -0.15, "C10": 0.53, "H1": 0.02, "H2": 0.12, "H3": 0.12, "H4": 0.03, "H5": 0.05, "H6": 0.09, "H7": 0.52, "H8": 0.05, "H9": 0.02, "H10": 0.03, "H11": 0.07, "H12": 0.63, "H13": 0.03, "H14": 0.64, "O1": -1.24, "O2": -1.25, "O3": -1.19, "O4": -1.21}, "mean_basin_volumes_Å3": {"C": 7.5, "H": 5.3, "O": 16.3, "N": 11.9, "Se": 30.6}}, "ground_state": {"method": "r²SCAN+rVV10", "program": "our DFT code", "energy_above_hull_meV_per_atom": 175, "magnetic_order": "none"}, "notes_on_the_results": {"notes": ["The basins leave out 3% of the cell, where the density is under 0.001 electrons per bohr³.", "The remaining notes are on the crystal's structure and ground state.", "Its volume ends 6% smaller than in the measured structure from which it began. The calculation leaves out thermal and zero-point expansion."]}, "run_times": {"this_property": ["Our DFT code, r²SCAN+rVV10 single point with Bader charges (62 atoms, 72 k-points): 49 s on 16 vCPUs (Intel Xeon)."]}}